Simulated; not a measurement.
{"formula": "Ag2PbGeS4", "space_group": "Ama2", "property": "Bader charges", "method": {"name": "r²SCAN, with Bader's analysis of the density", "program": "our DFT code", "known_error": "In our tests on over 100 crystals, our DFT code's and VASP's mean charges of an element differed by 0.01 e in the median, and by about 0.3 e at most, in perchlorates, where our DFT code's match a calculation with all the electrons."}, "notes": ["Sites are numbered by element in the order of the structure's list, and are given only where an element's atoms differ by 0.05 e or more.", "A Bader charge is not an oxidation state: in a salt it's usually smaller, and in an alloy it also counts how the atoms share the space.", "Our own script averages the atoms' charges, and gives any maximum of the density on a bond between two like atoms of a non-metal or metalloid to those atoms.", "The values leave out spin–orbit coupling.", "The remaining notes are on the crystal's structure and ground state.", "r²SCAN puts Cu's and Ag's filled d levels too high, so such a compound's gap is typically 0.6 to 1.1 eV too narrow, and can close.", "With spin–orbit coupling a gap in r²SCAN is usually too narrow, so it needn't be nearer the real one than the gap without."], "values": {"mean_charges_e": {"Ag": 0.41, "Pb": 1.15, "Ge": 1.42, "S": -0.84}, "charges_of_unlike_sites_e": {"S1": -0.88, "S2": -0.8, "S3": -0.85}, "mean_basin_volumes_Å3": {"Ag": 20.6, "Pb": 25.1, "Ge": 12.5, "S": 25.9}}, "structure": {"cell": {"a": 10.184, "b": 10.399, "c": 6.887}, "sites": [["Ag", "8c", 0.099, 0.117, 0], ["Pb", "4a", 0, 0, 0.484], ["Ge", "4b", 0.25, 0.2986, 0.4461], ["S", "4b", 0.25, 0.1172, 0.6148], ["S", "4b", 0.25, 0.4599, 0.6574], ["S", "8c", 0.0692, 0.3025, 0.2628]], "relaxed_in": "r²SCAN", "starting_structure": "a calculated one from the Materials Project"}, "ground_state": {"method": "r²SCAN", "program": "our DFT code", "energy_above_hull_meV_per_atom": 0, "magnetic_order": "none"}, "run_times": {"this_property": ["Our DFT code, r²SCAN single point with Bader charges (16 atoms, 108 k-points): 46 s on 4 vCPUs (AMD EPYC)."]}}